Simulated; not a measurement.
{"film": "amorphous In–Ga–Zn oxide (In:Ga:Zn = 3:1:2)", "defect": "two H in an oxygen vacancy", "method": "Plane-wave PAW DFT in VASP 6.6.1, with the potentials In_d, Ga_d_GW, Zn, O and H, at 450 eV, in a periodic amorphous cell of about 72 metal atoms, made self-consistent at the one k-point (¼, ¼, ¼). Each run begins with a rough one in PBEsol, which in a charged cell gives a BRMIX warning, as it starts from neutral atoms. Every run is a single point at a structure that r²SCAN relaxed in our DFT code, in a cell that a learned potential had quenched. A defect's structure is a minimum from a search about one site. It needn't be the lowest there, nor its charge the stable one. The cell has one defect for about 100 O, and a uniform background cancels any charge. Its O are matched to the perfect film's by the least movement, which also names any vacant site, and a distance from the defect is from the nearest of that site and its H. r²SCAN and LAK are meta-GGAs, and HSE06 is a screened hybrid. A quadrupole coupling, as NMR sees it, is C_Q = eQV_zz/h, where V_zz is the largest principal value in size of the electric field gradient at the nucleus, with the atoms at rest and no spin. η is that tensor's asymmetry, from 0 to 1, and near 1 the sign of C_Q means little. Q is 2.85783 for ²H, −25.58 for ¹⁷O, 772 for ¹¹⁵In, 107 for ⁷¹Ga and 122 for ⁶⁷Zn, in mb (Pyykkö, Mol. Phys. 116, 1328, 2018), the last good to 8%. The cores are frozen, so their polarisation is left out. The atoms described are any H, any hydroxyl's O, the nearest metal to any H on metal and, where electrons are trapped, the nearby metal or pair of metals whose spheres gain most s electrons in r²SCAN. Beside an H, those must also match the metals that hold the electrons in our DFT code. If that leaves no O or no metal, the most changed one is added, which is that within 4 Å whose 1s level the defect moves most, up or down. In, Ga and Zn count as bonded to O within 2.65, 2.35 and 2.5 Å, and to H within 2.45, 2.2 and 2.25, and H to O within 1.3.", "film's_making": "The film is modelled by 7 cubic, periodic and stoichiometric cells of 168 atoms, with no surface and no hydrogen of their own. A learned potential cooled each from a melt, at 10 K/ps from 1,900 to 700 K, at no pressure. 1 more of this film's cells was dropped for beginning to crystallise. r²SCAN relaxed the cells to zero pressure, though a cube keeps a shear stress of about 1 GPa, and aged them: it put a vacancy (neutral, and +2) or a proton at each O, or a hydride beside each metal atom, relaxed, undid that and relaxed again, and kept any form that was over 0.04 eV lower with no O–O or metal–metal bond. A wider search can still find lower ones. A sputtered or ALD film isn't made so, and its structure may differ.", "known_errors": "Against PySCF's r²SCAN with all electrons in 11 small molecules, the gradients at In, Ga and Zn were on average 10 to 12% too small with the usual potentials, and 2 to 4% with semicore ones, which free the next s and p shells. With either they were about 4% too small at O, and 3% too large at H. In four cells of amorphous InGaZnO₄, semicore potentials raised In's by 10%, Ga's by 9% and Zn's by 4%. No value here is corrected for that. In five defects' cells with the usual potentials, a cutoff of 600 eV or four k-points moved an element's in r²SCAN by under 1% on average. No larger cell was tried, and no second code has repeated a film.", "lab_check": "Against seven measured couplings of Zn, Ga and O in crystalline oxides and hydroxides, r²SCAN's median miss was 20%, which misses our bar of 15%, LAK's 20% and HSE06's 18%. r²SCAN's were 20 to 26% too small at three Ga, 43% at the one Zn, and up to 17% too large at three O. With semicore potentials, which we tried afterwards, its median miss was 18%. We found none at In or H, or in a film.", "series": "Quadrupole couplings: pairs of H in oxygen vacancies in amorphous In–Ga–Zn oxide (In:Ga:Zn = 3:1:2)", "cell": {"name": "cell 2, site 145", "atoms_with_no_defect": "In36 Ga12 Zn24 O96", "side_Å": 12.87, "film's_density_g/cm³": 6.19}, "charge": "0", "hydrogen_is": "two H on metals", "metals_about_the_vacant_site_in_the_perfect_film": "In2Ga", "atoms_within_4_Å_of_the_defect_or_described_below,_by_their_numbers_in_this_cell,_xyz_in_Å": "the vacant site: 0.30 0.81 -1.03; H 167: 0.00 0.00 0.00; H 168: 0.28 1.13 -2.22; Ga 46: 0.06 2.78 -1.85; In 9: -0.20 -0.89 -1.55; In 2: 1.59 0.92 1.00; O 133: 0.85 2.67 -0.03; Zn 68: 1.59 0.14 -4.07; O 101: -1.14 2.93 -3.37; O 149: 1.88 3.25 -2.48; O 99: -0.24 1.53 2.18; O 127: 1.67 -1.02 1.86; O 158: -0.34 -2.66 -0.34; Ga 43: -0.39 2.03 -4.76; O 93: -0.13 0.21 -4.90; O 146: -1.80 -0.76 -2.83; O 81: 1.54 -1.46 -2.64; Zn 51: -1.21 -0.10 2.68; O 73: -1.65 3.02 -0.64; O 141: 3.27 0.59 -0.50; Ga 45: -0.74 2.89 0.97; O 134: 3.22 0.90 -3.37; In 8: 0.42 -2.85 1.65; Zn 57: 3.48 2.20 -1.84; O 119: 1.46 2.36 -5.19; O 136: -1.16 -2.03 2.79; In 13: 3.52 -0.80 -2.21; O 85: 0.13 4.90 -1.59", "about_this_form": ["The film doesn't go back once this defect is undone, so its changes include a lasting rearrangement."], "nuclei": [{"nucleus": "²H of atom 167", "is": "an H on metal", "neighbours_(and_how_many_O_each_metal_has)": "In at 1.80 Å (3 O), In at 2.10 Å (5 O); nearest O at 2.67 and 2.69 Å", "C_Q_MHz": {"r²SCAN": 0.059, "LAK": 0.062, "HSE06": 0.06}, "η": {"r²SCAN": 0.17, "LAK": 0.15, "HSE06": 0.19}}, {"nucleus": "²H of atom 168", "is": "an H on metal", "neighbours_(and_how_many_O_each_metal_has)": "Ga at 1.71 Å (5 O), In at 2.18 Å (3 O); nearest O at 2.56 and 2.67 Å", "C_Q_MHz": {"r²SCAN": 0.054, "LAK": 0.057, "HSE06": 0.057}, "η": {"r²SCAN": 0.2, "LAK": 0.21, "HSE06": 0.21}}, {"nucleus": "¹⁷O of atom 85", "is": "the most changed O within 4 Å", "neighbours_(and_how_many_O_each_metal_has)": "Zn at 1.89 Å (5 O), Ga at 2.01 Å (5 O), In at 2.13 Å (5 O), Ga at 2.13 Å (5 O)", "from_the_defect_Å": 3.83, "in_the_perfect_film": "Zn at 1.89 Å (4 O), Ga at 1.95 Å (6 O), In at 2.07 Å (5 O)", "moved_from_there_Å": 0.33, "in_the_perfect_film_in_r²SCAN": {"C_Q_MHz": 4.42, "η": 0.35}, "C_Q_MHz": {"r²SCAN": 2.63, "LAK": 2.44, "HSE06": 2.8}, "η": {"r²SCAN": 0.43, "LAK": 0.46, "HSE06": 0.45}}, {"nucleus": "¹¹⁵In of atom 9", "is": "the nearest metal to an H on metal", "neighbours": "O at 2.05, 2.14 and 2.15 Å; H at 1.80 and 2.18 Å; nearest metal Zn at 3.25 Å", "from_the_defect_Å": 1.8, "in_the_perfect_film": "O at 2.04, 2.13, 2.17, 2.19 and 2.33 Å; nearest metal Zn at 3.21 Å", "moved_from_there_Å": 0.52, "in_the_perfect_film_in_r²SCAN": {"C_Q_MHz": -110, "η": 0.94}, "C_Q_MHz": {"r²SCAN": -232, "LAK": -230, "HSE06": -244}, "η": {"r²SCAN": 0.45, "LAK": 0.46, "HSE06": 0.45}}, {"nucleus": "⁷¹Ga of atom 46", "is": "the nearest metal to an H on metal", "neighbours": "O at 1.94, 1.99, 1.99, 2.11 and 2.13 Å; H at 1.71 Å; nearest metal Ga at 2.87 Å", "from_the_defect_Å": 1.71, "in_the_perfect_film": "O at 1.90, 1.91, 1.94, 2.00 and 2.02 Å; nearest metal Ga at 2.84 Å", "moved_from_there_Å": 0.32, "in_the_perfect_film_in_r²SCAN": {"C_Q_MHz": 12.5, "η": 0.57}, "C_Q_MHz": {"r²SCAN": 9.5, "LAK": 9.5, "HSE06": 9.7}, "η": {"r²SCAN": 0.9, "LAK": 0.91, "HSE06": 0.96}}], "other_atoms_within_4_Å": {"columns": "the atom (and its neighbours), its distance from the defect in Å, C_Q in MHz in the perfect film in r²SCAN, the same here in r²SCAN, LAK and HSE06, and η here in r²SCAN", "rows": ["In 2 (5 O and 1 H, was 6 O) 2.10 -143 -185 -185 -198 0.79", "O 133 (InGa2, was InGa3) 2.18 1.69 2.74 2.62 2.88 0.35", "Zn 68 (5 O) 2.47 25.9 -29.7 -30.1 -31.0 0.48", "O 101 (Ga2Zn) 2.56 5.50 5.63 5.28 5.82 0.25", "O 149 (InGa2Zn) 2.67 -3.20 -2.39 -2.29 -2.50 0.93", "O 99 (In2GaZn) 2.67 2.11 -2.21 -2.12 -2.28 0.68", "O 127 (In3) 2.70 5.97 5.19 4.66 5.57 0.50", "O 158 (In2Ga) 2.71 6.77 5.50 5.09 5.75 0.25", "Ga 43 (4 O) 2.77 21.4 18.9 19.0 19.8 0.80", "O 93 (In2GaZn) 2.86 3.27 3.18 3.03 3.29 0.43", "O 146 (In2Zn, was In2Zn2) 2.88 -3.25 5.02 4.62 5.26 0.90", "O 81 (In3Zn) 2.92 4.10 3.14 2.90 3.33 0.69", "Zn 51 (4 O) 2.95 25.3 27.0 27.5 27.6 0.89", "O 73 (Ga2Zn2) 2.98 -3.34 -3.47 -3.30 -3.57 0.31", "O 141 (In3Zn) 3.02 -2.75 -2.56 -2.36 -2.77 0.34", "Ga 45 (4 O, was 5 O) 3.07 -17.0 18.6 18.6 19.4 0.87", "O 134 (InZn3) 3.17 3.26 2.86 2.77 2.90 0.41", "In 8 (5 O) 3.32 122 -121 -120 -127 0.52", "Zn 57 (5 O) 3.40 22.2 18.6 19.0 18.6 0.63", "O 119 (InGa2Zn) 3.42 -2.98 3.42 3.27 3.54 0.69", "O 136 (InGaZn2, was In2Zn2) 3.64 -2.65 2.96 2.78 3.09 0.65", "In 13 (5 O) 3.78 -321 -382 -378 -408 0.18"]}, "run_times": ["r²SCAN ground state, with core levels and field gradients, in VASP, 2 runs (168 to 169 atoms): 549 to 581 s each on 16 vCPUs (AMD EPYC, Intel Xeon).", "LAK ground state, with core levels and field gradients, in VASP (169 atoms): 696 s on 16 vCPUs (Intel Xeon).", "HSE06 ground state, with core levels and field gradients, in VASP (169 atoms): 3,029 s on 16 vCPUs (AMD EPYC)."]}